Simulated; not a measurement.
{"series": "Responses to fields and strains: ZnO with n Na on cation sites and n Y on cation sites, in a cell of 48 formula units, stress-free", "what_changes": "the number n", "about": "These values are gathered from the members' own records, and the series may have further members that aren't given here. A pair of members is compared in the methods that have both. The methods disagree on it if two put it in opposite orders, each by more than any stated margin, and it's otherwise too close to tell if one is within that margin. Signs are counted likewise. A percentage is null where the mean size is within the margin. Agreement between methods doesn't show that they're right.", "quantities": [{"quantity": "the wurtzite phase's static permittivity along c", "methods_and_checks": ["DFT, for one domain at 0 K, from structures that the learned potential PET-MAD proposed. Each functional has its own relaxations. Against measurements, the static permittivity of stress-free cells in r²SCAN+rVV10 had errors of +12 to +18% (2 values) in ZnO and its alloys."], "members": [{"member": "n = 0 (Zn48O48)", "r²SCAN+rVV10": 9.52, "r²SCAN": 9.65, "PBEsol": 10.86, "LDA": 10.11, "HSE06": 9.04}, {"member": "n = 2 (Zn44Na2Y2O48)", "r²SCAN+rVV10": 10.11, "r²SCAN": 10.25, "PBEsol": 11.24, "LDA": 10.54, "HSE06": 9.76}, {"member": "n = 4 (Zn40Na4Y4O48)", "r²SCAN+rVV10": 11.32, "r²SCAN": 11.62, "PBEsol": 12.26, "LDA": 11.54, "HSE06": 11.49}, {"member": "n = 8 (Zn32Na8Y8O48)", "note": "Its own record lists a doubt. In r²SCAN the wurtzite cell would deform if it were wholly free, so its permittivity is only that of a held cell.", "r²SCAN+rVV10": 12.73, "PBEsol": 15.4, "LDA": 13.17, "HSE06": 13.9}, {"member": "n = 12 (Zn24Na12Y12O48)", "note": "No value in r²SCAN+rVV10. It stayed polar, but distorted past our own limit of 0.40 Å rms."}]}, {"quantity": "the wurtzite phase's e33, in C/m²", "methods_and_checks": ["DFT, for one domain at 0 K, from structures that the learned potential PET-MAD proposed. Each functional has its own relaxations. Against measurements, the constants e of stress-free cells in r²SCAN+rVV10 had errors of +9 to +43% (3 values) in ZnO and its alloys."], "members": [{"member": "n = 0 (Zn48O48)", "r²SCAN+rVV10": 1.33, "r²SCAN": 1.26, "PBEsol": 1.25, "LDA": 1.32, "HSE06": 1.16}, {"member": "n = 2 (Zn44Na2Y2O48)", "r²SCAN+rVV10": 1.56, "r²SCAN": 1.49, "PBEsol": 1.46, "LDA": 1.54, "HSE06": 1.39}, {"member": "n = 4 (Zn40Na4Y4O48)", "r²SCAN+rVV10": 1.6, "r²SCAN": 1.54, "PBEsol": 1.5, "LDA": 1.58, "HSE06": 1.44}, {"member": "n = 8 (Zn32Na8Y8O48)", "note": "Its own record lists a doubt. In r²SCAN the wurtzite cell would deform if it were wholly free.", "r²SCAN+rVV10": 1.58, "PBEsol": 2.08, "LDA": 1.61, "HSE06": 2.28}, {"member": "n = 12 (Zn24Na12Y12O48)", "note": "No value in r²SCAN+rVV10. It stayed polar, but distorted past our own limit of 0.40 Å rms."}], "agreement": {"margin": 0.015, "all methods": {"on_each_member's_sign": {"agree": 4, "disagree": 0}, "on_each_pair's_order": {"agree": 5, "disagree": 1}}, "PBEsol against r²SCAN+rVV10": {"on_each_member's_sign": {"agree": 4, "disagree": 0}, "on_each_pair's_order": {"agree": 5, "disagree": 1}, "mean_difference": 0.055, "mean_absolute_difference_as_percent_of_the_mean_size": 12.9, "mean_absolute_difference_in_changes_between_members_as_percent_of_their_mean_size": 219.3}, "LDA against r²SCAN+rVV10": {"on_each_member's_sign": {"agree": 4, "disagree": 0}, "on_each_pair's_order": {"agree": 5, "disagree": 1}, "mean_difference": -0.005, "mean_absolute_difference_as_percent_of_the_mean_size": 1.3, "mean_absolute_difference_in_changes_between_members_as_percent_of_their_mean_size": 19.3}, "HSE06 against r²SCAN+rVV10": {"on_each_member's_sign": {"agree": 4, "disagree": 0}, "on_each_pair's_order": {"agree": 5, "disagree": 1}, "mean_difference": 0.05, "mean_absolute_difference_as_percent_of_the_mean_size": 19.8, "mean_absolute_difference_in_changes_between_members_as_percent_of_their_mean_size": 315.7}, "r²SCAN against r²SCAN+rVV10": {"on_each_member's_sign": {"agree": 3, "disagree": 0}, "on_each_pair's_order": {"agree": 3, "disagree": 0}, "mean_difference": -0.0667, "mean_absolute_difference_as_percent_of_the_mean_size": 4.5, "mean_absolute_difference_in_changes_between_members_as_percent_of_their_mean_size": 3.7}}}, {"quantity": "the wurtzite phase's d33 with its plane clamped, in pm/V", "methods_and_checks": ["DFT, for one domain at 0 K, from structures that the learned potential PET-MAD proposed. Each functional has its own relaxations. Against measurements, the constants d of stress-free cells in r²SCAN+rVV10 had errors of +71 to +122% (2 values) in ZnO and its alloys."], "members": [{"member": "n = 0 (Zn48O48)", "r²SCAN+rVV10": 5.95, "r²SCAN": 5.71, "PBEsol": 5.75, "LDA": 5.51, "HSE06": 5.3}, {"member": "n = 2 (Zn44Na2Y2O48)", "r²SCAN+rVV10": 8.38, "r²SCAN": 8.05, "PBEsol": 8.06, "LDA": 7.77, "HSE06": 7.52}, {"member": "n = 4 (Zn40Na4Y4O48)", "r²SCAN+rVV10": 10.13, "r²SCAN": 9.81, "PBEsol": 9.69, "LDA": 9.27, "HSE06": 9.21}, {"member": "n = 8 (Zn32Na8Y8O48)", "note": "Its own record lists a doubt. In r²SCAN the wurtzite cell would deform if it were wholly free. The wurtzite phase's softest strain has a modulus of 19 GPa in r²SCAN+rVV10, 13 GPa in PBEsol, 18 GPa in LDA and 25 GPa in HSE06, so the constants d that involve it are uncertain.", "r²SCAN+rVV10": 11.94, "PBEsol": 18.32, "LDA": 11.49, "HSE06": 21.32}, {"member": "n = 12 (Zn24Na12Y12O48)", "note": "No value in r²SCAN+rVV10. It stayed polar, but distorted past our own limit of 0.40 Å rms."}], "agreement": {"margin": 0.05, "all methods": {"on_each_member's_sign": {"agree": 4, "disagree": 0}, "on_each_pair's_order": {"agree": 6, "disagree": 0}}, "PBEsol against r²SCAN+rVV10": {"on_each_member's_sign": {"agree": 4, "disagree": 0}, "on_each_pair's_order": {"agree": 6, "disagree": 0}, "mean_difference": 1.35, "mean_absolute_difference_as_percent_of_the_mean_size": 20.2, "mean_absolute_difference_in_changes_between_members_as_percent_of_their_mean_size": 104.4}, "LDA against r²SCAN+rVV10": {"on_each_member's_sign": {"agree": 4, "disagree": 0}, "on_each_pair's_order": {"agree": 6, "disagree": 0}, "mean_difference": -0.59, "mean_absolute_difference_as_percent_of_the_mean_size": 6.5, "mean_absolute_difference_in_changes_between_members_as_percent_of_their_mean_size": 7.2}, "HSE06 against r²SCAN+rVV10": {"on_each_member's_sign": {"agree": 4, "disagree": 0}, "on_each_pair's_order": {"agree": 6, "disagree": 0}, "mean_difference": 1.74, "mean_absolute_difference_as_percent_of_the_mean_size": 32.4, "mean_absolute_difference_in_changes_between_members_as_percent_of_their_mean_size": 157.8}, "r²SCAN against r²SCAN+rVV10": {"on_each_member's_sign": {"agree": 3, "disagree": 0}, "on_each_pair's_order": {"agree": 3, "disagree": 0}, "mean_difference": -0.297, "mean_absolute_difference_as_percent_of_the_mean_size": 3.6, "mean_absolute_difference_in_changes_between_members_as_percent_of_their_mean_size": 2.2}}}, {"quantity": "the wurtzite phase's thickness coupling kt², in %", "methods_and_checks": ["DFT, for one domain at 0 K, from structures that the learned potential PET-MAD proposed. Each functional has its own relaxations. This quantity wasn't checked against measurements in ZnO."], "members": [{"member": "n = 0 (Zn48O48)", "r²SCAN+rVV10": 8.6, "r²SCAN": 7.8, "PBEsol": 6.9, "LDA": 7.5, "HSE06": 7.1}, {"member": "n = 2 (Zn44Na2Y2O48)", "r²SCAN+rVV10": 12.7, "r²SCAN": 11.7, "PBEsol": 10.6, "LDA": 11.4, "HSE06": 10.8}, {"member": "n = 4 (Zn40Na4Y4O48)", "r²SCAN+rVV10": 13.9, "r²SCAN": 12.8, "PBEsol": 11.8, "LDA": 12.5, "HSE06": 11.6}, {"member": "n = 8 (Zn32Na8Y8O48)", "note": "Its own record lists a doubt. In r²SCAN the wurtzite cell would deform if it were wholly free.", "r²SCAN+rVV10": 14.4, "PBEsol": 21.8, "LDA": 13.7, "HSE06": 28.3}, {"member": "n = 12 (Zn24Na12Y12O48)", "note": "No value in r²SCAN+rVV10. It stayed polar, but distorted past our own limit of 0.40 Å rms."}], "agreement": {"margin": 0.15, "all methods": {"on_each_member's_sign": {"agree": 4, "disagree": 0}, "on_each_pair's_order": {"agree": 6, "disagree": 0}}, "PBEsol against r²SCAN+rVV10": {"on_each_member's_sign": {"agree": 4, "disagree": 0}, "on_each_pair's_order": {"agree": 6, "disagree": 0}, "mean_difference": 0.375, "mean_absolute_difference_as_percent_of_the_mean_size": 26.8, "mean_absolute_difference_in_changes_between_members_as_percent_of_their_mean_size": 155.4}, "LDA against r²SCAN+rVV10": {"on_each_member's_sign": {"agree": 4, "disagree": 0}, "on_each_pair's_order": {"agree": 6, "disagree": 0}, "mean_difference": -1.12, "mean_absolute_difference_as_percent_of_the_mean_size": 9.1, "mean_absolute_difference_in_changes_between_members_as_percent_of_their_mean_size": 12.4}, "HSE06 against r²SCAN+rVV10": {"on_each_member's_sign": {"agree": 4, "disagree": 0}, "on_each_pair's_order": {"agree": 6, "disagree": 0}, "mean_difference": 2.05, "mean_absolute_difference_as_percent_of_the_mean_size": 39.5, "mean_absolute_difference_in_changes_between_members_as_percent_of_their_mean_size": 263.4}, "r²SCAN against r²SCAN+rVV10": {"on_each_member's_sign": {"agree": 3, "disagree": 0}, "on_each_pair's_order": {"agree": 3, "disagree": 0}, "mean_difference": -0.967, "mean_absolute_difference_as_percent_of_the_mean_size": 8.2, "mean_absolute_difference_in_changes_between_members_as_percent_of_their_mean_size": 5.7}}}, {"quantity": "the wurtzite phase's C33, in GPa", "methods_and_checks": ["DFT, for one domain at 0 K, from structures that the learned potential PET-MAD proposed. Each functional has its own relaxations. Against measurements, the stiffness of stress-free cells in r²SCAN+rVV10 had errors of −19 to +14% (5 values) in ZnO and its alloys."], "members": [{"member": "n = 0 (Zn48O48)", "r²SCAN+rVV10": 223.0, "r²SCAN": 221.0, "PBEsol": 217.0, "LDA": 239.0, "HSE06": 219.0}, {"member": "n = 2 (Zn44Na2Y2O48)", "r²SCAN+rVV10": 186.0, "r²SCAN": 185.0, "PBEsol": 181.0, "LDA": 199.0, "HSE06": 184.0}, {"member": "n = 4 (Zn40Na4Y4O48)", "r²SCAN+rVV10": 158.0, "r²SCAN": 157.0, "PBEsol": 155.0, "LDA": 170.0, "HSE06": 157.0}, {"member": "n = 8 (Zn32Na8Y8O48)", "note": "Its own record lists a doubt. In r²SCAN the wurtzite cell would deform if it were wholly free.", "r²SCAN+rVV10": 133.0, "PBEsol": 114.0, "LDA": 140.0, "HSE06": 107.0}, {"member": "n = 12 (Zn24Na12Y12O48)", "note": "No value in r²SCAN+rVV10. It stayed polar, but distorted past our own limit of 0.40 Å rms."}], "agreement": {"margin": 1.5, "all methods": {"on_each_member's_sign": {"agree": 4, "disagree": 0}, "on_each_pair's_order": {"agree": 6, "disagree": 0}}, "PBEsol against r²SCAN+rVV10": {"on_each_member's_sign": {"agree": 4, "disagree": 0}, "on_each_pair's_order": {"agree": 6, "disagree": 0}, "mean_difference": -8.25, "mean_absolute_difference_as_percent_of_the_mean_size": 4.7, "mean_absolute_difference_in_changes_between_members_as_percent_of_their_mean_size": 16.4}, "LDA against r²SCAN+rVV10": {"on_each_member's_sign": {"agree": 4, "disagree": 0}, "on_each_pair's_order": {"agree": 6, "disagree": 0}, "mean_difference": 12.0, "mean_absolute_difference_as_percent_of_the_mean_size": 6.9, "mean_absolute_difference_in_changes_between_members_as_percent_of_their_mean_size": 9.4}, "HSE06 against r²SCAN+rVV10": {"on_each_member's_sign": {"agree": 4, "disagree": 0}, "on_each_pair's_order": {"agree": 6, "disagree": 0}, "mean_difference": -8.25, "mean_absolute_difference_as_percent_of_the_mean_size": 4.7, "mean_absolute_difference_in_changes_between_members_as_percent_of_their_mean_size": 25.8}, "r²SCAN against r²SCAN+rVV10": {"on_each_member's_sign": {"agree": 3, "disagree": 0}, "on_each_pair's_order": {"agree": 3, "disagree": 0}, "mean_difference": -1.33, "mean_absolute_difference_as_percent_of_the_mean_size": 0.7, "mean_absolute_difference_in_changes_between_members_as_percent_of_their_mean_size": 1.5}}}]}